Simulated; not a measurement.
{"formula": "C28H20Cl8N4O10", "space_group": "P-1", "property": "electric field gradients and quadrupole couplings", "method": {"name": "r²SCAN+rVV10", "program": "dft", "known_error": "In our tests on 74 crystals, 83 quadrupole couplings of various elements lay typically 10% from the measured ones, and within 25% four times in five, though small ones can be far off."}, "notes": ["The gradients are for atoms at rest. Vzz is the tensor's principal value of largest size. A coupling is the size of eQVzz/h, for the isotope's tabulated quadrupole moment Q (Stone, IAEA, INDC(NDS)-0833, 2021). A site's number counts its element's sites in the structure's order.", "Our tests had no ²H, and no ¹⁴N in a molecule. Where water or a CH₃, NH₃ or NH₄ group turns, a measured coupling is an average, and can be far smaller."], "caution": "Some of these results are doubtful; see the notes after them.", "values": {"sites": {"C1": {"Vzz_1e21_V_per_m2": -2.79, "asymmetry": 0.88}, "C2": {"Vzz_1e21_V_per_m2": -3.12, "asymmetry": 0.49}, "C3": {"Vzz_1e21_V_per_m2": 3.06, "asymmetry": 0.44}, "C4": {"Vzz_1e21_V_per_m2": 2.77, "asymmetry": 0.38}, "C5": {"Vzz_1e21_V_per_m2": 3.66, "asymmetry": 0.14}, "C6": {"Vzz_1e21_V_per_m2": 3.87, "asymmetry": 0.2}, "C7": {"Vzz_1e21_V_per_m2": -2.93, "asymmetry": 0.74}, "C8": {"Vzz_1e21_V_per_m2": 3.49, "asymmetry": 0.32}, "C9": {"Vzz_1e21_V_per_m2": 2.68, "asymmetry": 0.38}, "C10": {"Vzz_1e21_V_per_m2": 2.72, "asymmetry": 0.29}, "C11": {"Vzz_1e21_V_per_m2": -3.13, "asymmetry": 0.59}, "C12": {"Vzz_1e21_V_per_m2": -2.9, "asymmetry": 0.66}, "C13": {"Vzz_1e21_V_per_m2": 3.4, "asymmetry": 0.31}, "C14": {"Vzz_1e21_V_per_m2": -2.73, "asymmetry": 0.82}, "H1": {"Vzz_1e21_V_per_m2": 2.6, "asymmetry": 0.06, "isotope": "2H", "quadrupole_coupling_size_MHz": 0.18, "highest_NQR_line_MHz": 0.137}, "H2": {"Vzz_1e21_V_per_m2": 2.59, "asymmetry": 0.07, "isotope": "2H", "quadrupole_coupling_size_MHz": 0.179, "highest_NQR_line_MHz": 0.137}, "H3": {"Vzz_1e21_V_per_m2": 2.84, "asymmetry": 0.06, "isotope": "2H", "quadrupole_coupling_size_MHz": 0.197, "highest_NQR_line_MHz": 0.15}, "H4": {"Vzz_1e21_V_per_m2": 2.73, "asymmetry": 0.07, "isotope": "2H", "quadrupole_coupling_size_MHz": 0.188, "highest_NQR_line_MHz": 0.145}, "H5": {"Vzz_1e21_V_per_m2": 2.58, "asymmetry": 0.07, "isotope": "2H", "quadrupole_coupling_size_MHz": 0.178, "highest_NQR_line_MHz": 0.137}, "H6": {"Vzz_1e21_V_per_m2": 2.74, "asymmetry": 0.03, "isotope": "2H", "quadrupole_coupling_size_MHz": 0.189, "highest_NQR_line_MHz": 0.143}, "H7": {"Vzz_1e21_V_per_m2": 2.74, "asymmetry": 0.07, "isotope": "2H", "quadrupole_coupling_size_MHz": 0.189, "highest_NQR_line_MHz": 0.145}, "H8": {"Vzz_1e21_V_per_m2": 2.86, "asymmetry": 0.05, "isotope": "2H", "quadrupole_coupling_size_MHz": 0.198, "highest_NQR_line_MHz": 0.151}, "H9": {"Vzz_1e21_V_per_m2": 2.83, "asymmetry": 0.05, "isotope": "2H", "quadrupole_coupling_size_MHz": 0.196, "highest_NQR_line_MHz": 0.149}, "H10": {"Vzz_1e21_V_per_m2": 2.75, "asymmetry": 0.03, "isotope": "2H", "quadrupole_coupling_size_MHz": 0.19, "highest_NQR_line_MHz": 0.144}, "O1": {"Vzz_1e21_V_per_m2": -18.9, "asymmetry": 0.84, "isotope": "17O", "quadrupole_coupling_size_MHz": 11.7, "highest_NQR_line_MHz": 3.17}, "O2": {"Vzz_1e21_V_per_m2": -22.1, "asymmetry": 0.69, "isotope": "17O", "quadrupole_coupling_size_MHz": 13.7, "highest_NQR_line_MHz": 3.82}, "O3": {"Vzz_1e21_V_per_m2": -22.1, "asymmetry": 0.68, "isotope": "17O", "quadrupole_coupling_size_MHz": 13.7, "highest_NQR_line_MHz": 3.81}, "O4": {"Vzz_1e21_V_per_m2": -22.2, "asymmetry": 0.65, "isotope": "17O", "quadrupole_coupling_size_MHz": 13.8, "highest_NQR_line_MHz": 3.86}, "O5": {"Vzz_1e21_V_per_m2": -22.1, "asymmetry": 0.64, "isotope": "17O", "quadrupole_coupling_size_MHz": 13.7, "highest_NQR_line_MHz": 3.84}, "N1": {"Vzz_1e21_V_per_m2": -2.47, "asymmetry": 0.04, "isotope": "14N", "quadrupole_coupling_size_MHz": 1.22, "highest_NQR_line_MHz": 0.925}, "N2": {"Vzz_1e21_V_per_m2": -2.26, "asymmetry": 0.12, "isotope": "14N", "quadrupole_coupling_size_MHz": 1.12, "highest_NQR_line_MHz": 0.87}, "Cl1": {"Vzz_1e21_V_per_m2": 35.9, "asymmetry": 0.18, "Vzz_axis": "towards a neighbouring C", "isotope": "35Cl", "quadrupole_coupling_size_MHz": 71.0, "highest_NQR_line_MHz": 35.7}, "Cl2": {"Vzz_1e21_V_per_m2": 36.6, "asymmetry": 0.15, "Vzz_axis": "towards a neighbouring C", "isotope": "35Cl", "quadrupole_coupling_size_MHz": 72.3, "highest_NQR_line_MHz": 36.3}, "Cl3": {"Vzz_1e21_V_per_m2": 36.1, "asymmetry": 0.18, "Vzz_axis": "towards a neighbouring C", "isotope": "35Cl", "quadrupole_coupling_size_MHz": 71.4, "highest_NQR_line_MHz": 35.9}, "Cl4": {"Vzz_1e21_V_per_m2": 36.9, "asymmetry": 0.15, "Vzz_axis": "towards a neighbouring C", "isotope": "35Cl", "quadrupole_coupling_size_MHz": 72.9, "highest_NQR_line_MHz": 36.6}}}, "structure": {"cell": {"a": 7.14, "b": 9.605, "c": 13.744, "alpha": 69.58, "beta": 86.39, "gamma": 66.98}, "sites": [["C", "2i", 0.0179, 0.0449, 0.2003], ["C", "2i", 0.009, 0.7973, 0.8632], ["C", "2i", 0.0481, 0.9852, 0.7003], ["C", "2i", 0.1009, 0.6697, 0.8268], ["C", "2i", 0.1437, 0.3753, 0.4732], ["C", "2i", 0.1451, 0.5427, 0.438], ["C", "2i", 0.1418, 0.8546, 0.6674], ["C", "2i", 0.1688, 0.6974, 0.7282], ["C", "2i", 0.399, 0.1204, 0.3005], ["C", "2i", 0.409, 0.991, 0.8568], ["C", "2i", 0.419, 0.2287, 0.2061], ["C", "2i", 0.4323, 0.0955, 0.7621], ["C", "2i", 0.4707, 0.9573, 0.3167], ["C", "2i", 0.4866, 0.827, 0.8733], ["H", "2i", 0.0333, 0.1058, 0.6509], ["H", "2i", 0.054, 0.3671, 0.4146], ["H", "2i", 0.1203, 0.5486, 0.8766], ["H", "2i", 0.2024, 0.5733, 0.3612], ["H", "2i", 0.2417, 0.5492, 0.4939], ["H", "2i", 0.2442, 0.5988, 0.6998], ["H", "2i", 0.2992, 0.2842, 0.4841], ["H", "2i", 0.3226, 0.1648, 0.3606], ["H", "2i", 0.3344, 0.0358, 0.9171], ["H", "2i", 0.4489, 0.8733, 0.3883], ["O", "2i", 0.0581, 0.3394, 0.5708], ["O", "2i", 0.196, 0.0226, 0.5116], ["O", "2i", 0.2335, 0.3181, 0.8044], ["O", "2i", 0.3186, 0.7655, 0.5401], ["O", "2i", 0.4229, 0.3512, 0.6758], ["N", "2i", 0.2234, 0.8829, 0.5659], ["N", "2i", 0.3573, 0.2672, 0.7461], ["Cl", "2i", 0.0677, 0.2434, 0.0129], ["Cl", "2i", 0.1271, 0.8876, 0.1546], ["Cl", "2i", 0.32, 0.431, 0.1883], ["Cl", "2i", 0.4694, 0.6945, 0.9921]], "relaxed_in": "r²SCAN+rVV10", "starting_structure": "a measured one from the Crystallography Open Database"}, "ground_state": {"method": "r²SCAN+rVV10", "program": "dft", "energy_above_hull_meV_per_atom": 459, "magnetic_order": "none"}, "notes_on_the_results": {"notes": ["By Löwdin's projections, Cl2's p orbital along the axis of Vzz holds 1.25 electrons, and the two across it 1.93 each on average; Cl3's p orbital along the axis of Vzz holds 1.26 electrons, and the two across it 1.92 each on average; Cl4's p orbital along the axis of Vzz holds 1.25 electrons, and the two across it 1.93 each on average. These counts move charge from anions to cations, so they compare only between sites with like neighbours, and to about 0.03 electron. In our tests such counts followed large changes of a gradient, but not always those of about 10%.", "Where the asymmetry is near 1, Vzz's sign and axis say little.", "The remaining notes are on the crystal's structure and ground state.", "In our tests on crystals of molecules, so narrow a gap in r²SCAN+rVV10 was typically 25 to 40% narrower than HSE06's, which may itself be too narrow."]}, "run_times": {"this_property": ["r²SCAN+rVV10 single point with electric field gradients (70 atoms, 60 k-points): 64 s on 16 vCPUs (Intel Xeon).", "r²SCAN+rVV10 single point (70 atoms, 60 k-points): 1.7 min on 16 vCPUs (Intel Xeon).", "Together these used 45 vCPU-minutes."]}}